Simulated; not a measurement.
{"formula": "Cs6AgI5", "space_group": "C2/m", "property": "Bader charges", "method": {"name": "r²SCAN+rVV10, with Bader's analysis of the density", "program": "our DFT code", "known_error": "In our tests on over 100 crystals, our DFT code's and VASP's mean charges of an element differed by 0.01 e in the median, and by about 0.3 e at most, in perchlorates, where our DFT code's match a calculation with all the electrons."}, "notes": ["A Bader charge is not an oxidation state: in a salt it's usually smaller, and in an alloy it also counts how the atoms share the space.", "Our own script averages the atoms' charges, and gives any maximum of the density on a bond between two like atoms of a non-metal or metalloid to those atoms.", "The values leave out spin–orbit coupling.", "The remaining notes are on the crystal's structure and ground state.", "r²SCAN+rVV10 puts Cu's and Ag's filled d levels too high, so such a compound's gap is typically 1 to 2 eV too narrow, and can close."], "values": {"mean_charges_e": {"Cs": 0.8, "Ag": -0.72, "I": -0.82}, "mean_basin_volumes_Å3": {"Cs": 43.0, "Ag": 58.5, "I": 64.3}}, "structure": {"cell": {"a": 9.366, "b": 16.222, "c": 9.366, "beta": 109.5}, "sites": [["Cs", "4i", 0.2464, 0, 0.751], ["Cs", "8j", 0.2471, 0.1648, 0.2474], ["Ag", "2a", 0, 0, 0], ["I", "2d", 0, 0.5, 0.5], ["I", "4g", 0, 0.3338, 0], ["I", "4h", 0, 0.1685, 0.5]], "relaxed_in": "r²SCAN+rVV10", "starting_structure": "a calculated one from the Alexandria database"}, "ground_state": {"method": "r²SCAN+rVV10", "program": "our DFT code", "energy_above_hull_meV_per_atom": 77, "magnetic_order": "none"}, "notes_on_the_results": {"notes": ["The basins leave out 5% of the cell, where the density is under 0.001 electrons per bohr³."]}, "run_times": {"this_property": ["Our DFT code, r²SCAN+rVV10 single point with Bader charges (12 atoms, 4×4×4 k-mesh): 34 s on 16 vCPUs (Intel Xeon)."]}}